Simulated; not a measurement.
{"formula": "GeSiSe3", "space_group": "P-31m", "property": "phonon spectrum", "method": {"name": "harmonic phonons by finite displacements in r²SCAN+rVV10", "program": "The DFT code for the forces and phonopy 4.13 for the interpolation, with our own scripts for the force constants and sums", "known_error": "In our tests on crystals that r²SCAN makes metals without moments, the entropy at 298 K was typically 2% from the measured one and at worst 13% too low (13 crystals), the highest optical frequency at Γ, without any longitudinal shift, typically 4% and at worst 14% (14), and the zone's boundary wasn't tested."}, "notes": ["The force constants are from frozen waves at 4 distinct wavevectors, on a superlattice that is at least 12 Å across. The softest waves were calculated again with more k-points.", "The electrons are smeared by 0.15 eV, which weakens any anomaly that comes from the Fermi surface.", "The sums over the modes are given whether or not the crystal survives to each temperature, and leave out anharmonicity, thermal expansion and the electrons' part.", "The k-points can move a metal's low modes far: in our tests a denser mesh raised one by half in one metal, and made a large imaginary one real in another.", "An instability that the Fermi surface causes between the calculated wavevectors could be missed, as could a weak one to a uniform strain.", "The Debye temperature is that of a Debye spectrum with the same mean frequency, and can lie far from the usual one, which rests on the sound waves."], "caution": "Some of these results are doubtful; see the notes after them.", "structure": {"cell": {"a": 6.365, "c": 6.653}, "sites": [["Ge", "2c", "1/3", "2/3", 0], ["Si", "2e", 0, 0, 0.1716], ["Se", "6k", 0.3441, 0, 0.2636]], "relaxed_in": "r²SCAN+rVV10", "starting_structure": "a calculated one from the Alexandria database"}, "values": {"has_imaginary_modes": false, "highest_frequency_cm-1": 511, "optical_frequencies_at_gamma_cm-1": [54, 79, 98, 102, 102, 108, 108, 109, 109, 115, 122, 122, 145, 145, 148, 152, 152, 152, 152, 203, 205, 299, 412, 412, 420, 420, 511], "frequencies_at_zone_boundary_cm-1": {"A": [21, 21, 47, 50, 55, 99, 99, 104, 108, 108, 113, 113, 121, 126, 126, 140, 147, 147, 147, 147, 154, 154, 202, 213, 304, 413, 413, 420, 420, 511], "M": [51, 53, 68, 69, 71, 83, 90, 98, 103, 106, 106, 110, 111, 125, 128, 130, 139, 141, 143, 153, 166, 171, 181, 209, 287, 412, 412, 414, 420, 511], "L": [56, 58, 71, 74, 79, 82, 85, 95, 96, 102, 107, 108, 108, 126, 131, 134, 141, 144, 147, 148, 164, 165, 182, 209, 290, 412, 412, 414, 420, 509]}, "dispersion_cm-1": {"(ζ, 0, 0)": {"ζ = 0": [0, 0, 0, 54, 79, 98, 102, 102, 108, 108, 109, 109, 115, 122, 122, 145, 145, 148, 152, 152, 152, 152, 203, 205, 299, 412, 412, 420, 420, 511], "ζ = 1/4*": [17, 41, 55, 62, 82, 89, 90, 95, 104, 105, 109, 111, 117, 119, 130, 132, 141, 146, 147, 156, 163, 170, 189, 206, 291, 412, 413, 416, 420, 511], "ζ = 1/2": [51, 53, 68, 69, 71, 83, 90, 98, 103, 106, 106, 110, 111, 125, 128, 130, 139, 141, 143, 153, 166, 171, 181, 209, 287, 412, 412, 414, 420, 511]}, "(ζ, ζ, 0)": {"ζ = 0": [0, 0, 0, 54, 79, 98, 102, 102, 108, 108, 109, 109, 115, 122, 122, 145, 145, 148, 152, 152, 152, 152, 203, 205, 299, 412, 412, 420, 420, 511], "ζ = 1/3*": [53, 53, 64, 70, 70, 86, 92, 92, 102, 110, 110, 115, 115, 119, 126, 126, 126, 140, 140, 162, 168, 168, 179, 213, 289, 413, 413, 416, 416, 510], "ζ = 1/2": [51, 53, 68, 69, 71, 83, 90, 98, 103, 106, 106, 110, 111, 125, 128, 130, 139, 141, 143, 153, 166, 171, 181, 209, 287, 412, 412, 414, 420, 511]}, "(0, 0, ζ)": {"ζ = 0": [0, 0, 0, 54, 79, 98, 102, 102, 108, 108, 109, 109, 115, 122, 122, 145, 145, 148, 152, 152, 152, 152, 203, 205, 299, 412, 412, 420, 420, 511], "ζ = 1/4*": [15, 15, 33, 54, 65, 101, 101, 102, 108, 108, 111, 111, 118, 124, 124, 144, 147, 147, 149, 149, 153, 153, 203, 209, 301, 412, 412, 420, 420, 511], "ζ = 1/2": [21, 21, 47, 50, 55, 99, 99, 104, 108, 108, 113, 113, 121, 126, 126, 140, 147, 147, 147, 147, 154, 154, 202, 213, 304, 413, 413, 420, 420, 511]}}, "density_of_states": {"bin_width_cm-1": 40, "percent_of_modes": [2, 14, 28, 23, 9, 4, 0, 3, 0, 0, 13, 0, 3]}, "mean_frequency_cm-1": 175, "mean_frequency_by_element_cm-1": {"Ge": 119, "Si": 358, "Se": 133}, "debye_temperature_of_the_mean_frequency_K": 336, "widest_gap_cm-1": 108, "branch_groups": [{"branches": 24, "range_cm-1": [0, 214], "kinetic_energy_percent": {"Se": 70, "Ge": 25}}, {"branches": 1, "range_cm-1": [287, 304], "kinetic_energy_percent": {"Si": 54, "Se": 42}}, {"branches": 4, "range_cm-1": [412, 420], "kinetic_energy_percent": {"Si": 82, "Se": 17}}, {"branches": 1, "range_cm-1": [509, 511], "kinetic_energy_percent": {"Si": 98}}], "zero_point_energy_meV_per_atom": 32.6, "vibrational_free_energy_meV_per_atom": {"50 K": 32, "100 K": 27, "200 K": 5, "298 K": -27, "600 K": -168, "1000 K": -413}, "vibrational_entropy_J_per_K_mol_atoms": {"50 K": 4.9, "100 K": 13.8, "200 K": 26.9, "298 K": 35.8, "600 K": 52.4, "1000 K": 65.0}, "isochoric_heat_capacity_J_per_K_mol_atoms": {"50 K": 9.1, "100 K": 16.2, "200 K": 21.3, "298 K": 23.0, "600 K": 24.4, "1000 K": 24.7}, "isochoric_specific_heat_at_298_K_J_per_g_K": 0.341, "mean_on_site_force_constant_N_per_m": {"Ge": 72, "Si": 243, "Se": 109}, "rms_displacement_along_one_axis_at_298_K_Å": null, "rms_displacement_along_one_axis_at_0_K_Å": null, "rms_displacement_by_axis_at_298_K_Å": null}, "ground_state": {"method": "r²SCAN+rVV10", "program": "dft", "energy_above_hull_meV_per_atom": 86, "magnetic_order": "none"}, "notes_on_the_results": {"notes": ["No mode is imaginary at the wavevectors that were calculated. Between them the interpolation dips to 3i cm⁻¹ in a few modes, which is probably its own error.", "The zone's boundary is listed only where a wave doubles the cell. The softest mode there has 68% of its kinetic energy on Se and 24% on Ge, and moves the atoms mostly perpendicular to c.", "The displacements are unsettled and may be far off, and the sums at 50 to 200 K are less sure than the rest, since they rest on the longest waves, which the interpolation makes too soft.", "The dispersion's lines are in the reciprocal axes of the conventional cell, and run from Γ up to the wave that doubles the primitive cell. A point with * is interpolated, which is least sure for the lowest branches, and can make a real mode imaginary. Here the interpolation may well make the lowest modes too soft."]}, "run_times": {"this_property": ["r²SCAN+rVV10 single point, 36 runs: from 13 s (10 atoms, 768 k-points) to 89 s (20 atoms, 384 k-points) on 16 vCPUs (AMD EPYC), summing to 26 min.", "phonopy, phonon spectrum and thermal properties from given force constants (10 atoms): 2 s on 4 vCPUs (Intel Xeon).", "phonopy, phonon density of states from given force constants (10 atoms): 1 s on 4 vCPUs (Intel Xeon).", "phonopy, phonon dispersion from given force constants (10 atoms): 1 s on 4 vCPUs (Intel Xeon).", "Together these used 6.9 vCPU-hours."]}}